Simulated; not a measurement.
{"formula": "CoPt2", "space_group": "I4/mmm", "property": "orbital make-up of the electronic states", "method": {"name": "r²SCAN, with Löwdin's projections of the states", "program": "our DFT code", "known_error": "In our tests on 61 crystals, our DFT code and VASP agreed within 0.05 eV on a centre and 1 point on a share nine times in ten, but another choice of orbitals often changes a share by 10 to 60% of itself, and typically moves a centre by 0.1 eV, or by 0.3 for an early metal's d and 0.7 for a metal's p."}, "notes": ["Our DFT code projects the states on free atoms' orbitals, made orthogonal by Löwdin's method, and our own script averages over energy, so counts and shares are approximate.", "A shell's centre is the mean energy of the middle 80% of its filled states, over all its element's atoms, and its marks are the means around their 10% and 90% points. Its count includes its share of the bonds, so a formally empty shell has one too.", "Energies are from the Fermi level, and states are counted down to −12 eV. A shell may have gaps between its marks, so its centre is a mean and needn't be a level. Weight in a distant band can pull a mark far out, and the centre too.", "Densities of states are of both spins, and are converged to about 5%, except beside narrow peaks and in dips. Those at the Fermi level are averaged over about 0.1 eV, so beside a steep edge they take in its tail.", "The rest of the states lies in shells that aren't named, such as most elements' outer s, or in no orbital, as between the atoms. Most metals' empty p shells aren't projected on, so their neighbours' counts and shares take in part of that weight.", "These states are calculated without spin–orbit coupling, which would split Pt 5d.", "The remaining notes are on the crystal's structure and ground state.", "r²SCAN can give a metal moments that are too large, or that the real one lacks, and can choose the wrong order."], "caution": "The crystal's structure or ground state is in some doubt; see the notes after the results.", "structure": {"cell": {"a": 2.715, "c": 11.409}, "sites": [["Co", "2a", 0, 0, 0], ["Pt", "4e", 0, 0, 0.3427]], "relaxed_in": "r²SCAN", "starting_structure": "a calculated one from the Alexandria database"}, "values": {"filled_shells": {"Co 3d": {"electrons_per_atom": 7.6, "centre_eV": -2.88, "lower_mark_eV": -5.3, "upper_mark_eV": -0.7}, "Pt 5d": {"electrons_per_atom": 9.0, "centre_eV": -3.52, "lower_mark_eV": -6.1, "upper_mark_eV": -1.0}}, "states_at_the_fermi_level_per_eV_per_atom": 0.63, "mean_states_per_eV_per_atom_in_ranges_from_the_fermi_level": {"−1.5 to 0 eV": 1.24, "−0.3 to 0 eV": 0.65, "0 to 0.3 eV": 0.79, "0 to 1.5 eV": 0.8}, "shares_at_the_fermi_level_percent": {"Co 3d": 48, "Pt 5d": 39, "the rest": 13}, "states_at_the_fermi_level_per_eV_per_atom_of_its_element": {"Co 3d": 0.91, "Pt 5d": 0.37}}, "ground_state": {"method": "r²SCAN", "program": "our DFT code", "energy_above_hull_meV_per_atom": 0, "magnetic_order": "ferromagnetic"}, "notes_on_the_results": {"notes": ["Within 1.5 eV of the Fermi level the density of states, per eV and atom and averaged over about 0.1 eV, is highest (1.68) at the lower end of that range. Within 1.5 eV of the Fermi level it is lowest (0.42) at the upper end of that range.", "The remaining notes are on the crystal's structure and ground state.", "The crystal's relaxation moved far from the starting structure.", "The crystal's relaxation began in space group C2/m with 6 atoms in the primitive cell, and ended within 0.03 Å of the higher symmetry of space group I4/mmm."]}, "run_times": {"this_property": ["Our DFT code, r²SCAN single point with density of states (6 atoms, 1,183 k-points, 8,125-point k-mesh for the density of states, spin-polarised): 2.1 min on 16 vCPUs (AMD EPYC)."]}}